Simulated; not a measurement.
{"formula": "Sn2SeS", "space_group": "R-3m", "property": "plasma frequency and Fermi velocity", "method": {"name": "r²SCAN+rVV10", "program": "The DFT code and BoltzTraP2 26.3.1", "known_error": "In our tests on 28 metals, its plasma frequencies missed the measured ones by 13% in the median and were mostly too high, most of all in the magnets Fe and FeSn, at 1.7 and 2.6 times the measured."}, "notes": ["The remaining notes are on the crystal's structure and ground state.", "The ground state's two gaps alone don't show whether spin–orbit coupling has inverted the bands."], "caution": "Some of these results are doubtful; see the notes after them.", "values": {"plasma_frequency_eV": null, "rms_fermi_velocity_1e5_m_per_s": null, "resistivity_times_mean_free_path_1e-16_ohm_m2": null}, "structure": {"cell": {"a": 4.163, "c": 20.379}, "sites": [["Sn", "6c", 0, 0, 0.2467], ["Se", "3a", 0, 0, 0], ["S", "3b", 0, 0, 0.5]], "relaxed_in": "r²SCAN+rVV10", "starting_structure": "a calculated one from the Alexandria database"}, "ground_state": {"method": "r²SCAN+rVV10", "program": "dft", "energy_above_hull_meV_per_atom": 72, "magnetic_order": "none"}, "notes_on_the_results": {"notes": ["The sums over the Fermi surface are at 300 K, without spin–orbit coupling. The plasma frequency is Drude's, unscreened. All electrons are taken to have one mean free path λ, which isn't calculated. Correlations that make electrons heavier are left out. The figures below failed a check, so they are only a guide, and aren't given as values.", "The plasma frequency is 0.45 eV in the ab plane and 0.46 along c, with a root mean square of 0.46. The root-mean-square velocity is 4.75 × 10⁵ m/s. On their own k-mesh, these sums have 0.009 states per eV and atom at the Fermi level.", "The resistivity times λ is 1200 × 10⁻¹⁶ Ω m² in all directions. A product of over 999 isn't given as a value, since it is only rough, and the k-mesh's noise can make it far too low.", "With under 0.02 states per eV and atom at the Fermi level the sums are unsure, since the k-meshes may miss or misjudge such small pockets of carriers. The valence and conduction bands overlap by next to nothing, if at all, so the number of carriers depends strongly on the temperature.", "These figures aren't settled: between the two densest k-meshes that were used, the lowest, the middle and the highest plasma frequency differ by 0.09, 0.09 and 0.09 eV, and their root mean square by 20%.", "These figures fail our check of the slopes at some points, where the interpolated ones are about 18% too shallow.", "The remaining notes are on the crystal's structure and ground state.", "Another structure of this formula, one from the Materials Project in space group Pmc2_1, lies 67 meV per atom below the crystal.", "The ground state's bands, in r²SCAN+rVV10, touch or overlap only slightly, and that functional can close a real gap."]}, "run_times": {"this_property": ["r²SCAN+rVV10 single point with band energies, 7 runs (4 atoms, 256 k-points): from 8 s to 20 s (both of those: bands at 320 k-points) on 4 vCPUs, summing to 87 s.", "r²SCAN+rVV10 single point with band energies, 8 runs (4 atoms, 256 k-points): from 10 s (bands at 1,513 k-points) to 26 s (bands at 3,137 k-points) on 16 vCPUs, summing to 1.9 min.", "BoltzTraP2, band interpolation and Boltzmann transport, 4 runs (4 atoms, 2 bands): from 3 s (98 irreducible k-points) to 13 s (1,513 irreducible k-points) on 4 vCPUs (Intel Xeon), summing to 24 s.", "BoltzTraP2, band interpolation and Boltzmann transport, 2 runs (4 atoms, 2 bands): 59 s (4,336 irreducible k-points) and 14 min (12,546 irreducible k-points) on 32 vCPUs.", "Together these used 8.5 vCPU-hours."]}}